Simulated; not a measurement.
{"formula": "LaFe4Ge6", "space_group": "I-42m", "property": "altermagnetism and spin splitting", "method": {"name": "r²SCAN", "program": "dft", "known_error": "Its classing of a given order agreed with a second analysis for all 137 antiferromagnets in our tests, so it is as sure as the calculated order and structure."}, "notes": ["The remaining notes are on the crystal's structure and ground state.", "r²SCAN puts the magnetic metals Cr, Fe and Co too low in energy beside many of their compounds, so one that has been made can seem unstable, most of all where that element is among its competing phases.", "r²SCAN can give a metal moments that are too large, or that the real one lacks, and can choose the wrong order."], "caution": "The crystal's structure or ground state is in some doubt; see the notes after the results.", "structure": {"cell": {"a": 6.37, "c": 8.716}, "sites": [["La", "2a", 0, 0, 0], ["Fe", "8i", 0.1554, 0.1554, 0.4108], ["Ge", "4c", 0, 0.5, 0], ["Ge", "8i", 0.1898, 0.1898, 0.6982]], "relaxed_in": "r²SCAN", "starting_structure": "a guess, made by putting other elements into a known structure and scaling its cell"}, "values": {"is_altermagnet": false, "largest_spin_moment_within_a_sphere_μB": 1.63, "best_other_order_less_best_altermagnet_meV_per_magnetic_atom": -13}, "ground_state": {"method": "r²SCAN", "program": "dft", "energy_above_hull_meV_per_atom": 120, "magnetic_order": "antiferromagnetic"}, "notes_on_the_results": {"notes": ["In the calculated order, spins are parallel out to 2.80 Å, and opposed in half of the Fe–Fe pairs at 4.41 Å and in all at 4.66 Å. The real crystal's pattern can be another.", "It isn't an altermagnet, since a translation takes one spin's atoms to the other's, which makes the two spins' bands the same at every k-point. Of the orders that were searched, the best altermagnet lies 13 meV per Fe higher.", "The remaining notes are on the crystal's structure and ground state.", "In its magnetic order, a distortion shifts atoms by up to 0.03 Å, which is averaged out in the structure that is given."]}}